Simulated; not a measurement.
{"formula": "Cs2CoNbS4", "space_group": "P-1", "property": "orbital make-up of the electronic states", "method": {"name": "r²SCAN+rVV10, with Löwdin's projections of the states", "program": "our DFT code", "known_error": "In our tests on 61 crystals, our DFT code and VASP agreed within 0.05 eV on a centre and 1 point on a share nine times in ten, but another choice of orbitals often changes a share by 10 to 60% of itself, and typically moves a centre by 0.1 eV, or by 0.3 for an early metal's d and 0.7 for a metal's p."}, "notes": ["Our DFT code projects the states on free atoms' orbitals, made orthogonal by Löwdin's method, and our own script averages over energy, so counts and shares are approximate.", "A shell's centre is the mean energy of the middle 80% of its filled states, over all its element's atoms, and its marks are the means around their 10% and 90% points. Its count includes its share of the bonds, so a formally empty shell has one too.", "Energies are from the valence-band top, and states are counted down to −12 eV, or −17 for Cs 5p, Nb 4d and S 3p. A shell may have gaps between its marks, so its centre is a mean and needn't be a level. Weight in a distant band can pull a mark far out, and the centre too.", "The shares of the highest filled and the lowest empty state are means over any states that are degenerate with them. Those within 0.3 eV can differ, since a flatter band nearby can outweigh that state.", "The rest of the states lies in shells that aren't named, such as most elements' outer s, or in no orbital, as between the atoms. Most metals' empty p shells aren't projected on, so their neighbours' counts and shares take in part of that weight.", "The empty d shell of Cs isn't projected on, so the other atoms' shares take in part of that weight.", "These states are calculated without spin–orbit coupling, which would split Cs 5p.", "The remaining notes are on the crystal's structure and ground state.", "Without a U, the gap in r²SCAN+rVV10 of a compound with moments on an open d shell can be several times too narrow.", "r²SCAN+rVV10 can choose the wrong magnetic order, or give one to a crystal that really has none."], "caution": "The crystal's structure or ground state is in some doubt; see the notes after the results.", "values": {"filled_shells": {"Cs 5p": {"electrons_per_atom": 6.0, "centre_eV": -8.84, "lower_mark_eV": -9.0, "upper_mark_eV": -8.6}, "Co 3d": {"electrons_per_atom": 7.6, "centre_eV": -2.1, "lower_mark_eV": -4.3, "upper_mark_eV": -0.4}, "Nb 4d": {"electrons_per_atom": 4.1, "centre_eV": null, "lower_mark_eV": null, "upper_mark_eV": -1.2}, "S 3p": {"electrons_per_atom": 4.7, "centre_eV": -3.25, "lower_mark_eV": -4.6, "upper_mark_eV": -1.5}}, "shares_within_0.3_eV_of_the_valence_band_top_percent": {"Co 3d": 73, "S 3p": 21, "Nb 4d": 3, "the rest": 2}, "shares_within_0.3_eV_of_the_conduction_band_bottom_percent": {"Co 3d": 47, "Nb 4d": 23, "S 3p": 21, "the rest": 9}, "shares_of_the_highest_filled_state_percent": {"Co 3d": 74, "S 3p": 24, "Nb 4d": 1, "the rest": 2}, "shares_of_the_lowest_empty_state_percent": {"Co 3d": 46, "Nb 4d": 23, "S 3p": 20, "the rest": 11}, "other_spins_edge_below_the_valence_band_top_eV": 0.76, "other_spins_edge_above_the_conduction_band_bottom_eV": 0.45, "top_and_bottom_have_opposite_spins": false}, "structure": {"cell": {"a": 7.501, "b": 10.899, "c": 12.653, "alpha": 99.61, "beta": 94.67, "gamma": 107.91}, "sites": [["Cs", "2i", 0.0204, 0.2707, 0.1035], ["Cs", "2i", 0.1457, 0.8998, 0.6031], ["Cs", "2i", 0.3437, 0.5949, 0.3959], ["Cs", "2i", 0.4693, 0.2198, 0.897], ["Co", "2i", 0.1956, 0.4414, 0.7663], ["Co", "2i", 0.3205, 0.0639, 0.2663], ["Nb", "2i", 0.064, 0.8108, 0.2498], ["Nb", "2i", 0.4392, 0.688, 0.7496], ["S", "2i", 0.0342, 0.964, 0.1519], ["S", "2i", 0.0508, 0.6161, 0.1397], ["S", "2i", 0.1455, 0.5788, 0.6526], ["S", "2i", 0.1837, 0.2471, 0.6535], ["S", "2i", 0.3312, 0.2615, 0.3616], ["S", "2i", 0.3511, 0.9118, 0.36], ["S", "2i", 0.4516, 0.8882, 0.8473], ["S", "2i", 0.4869, 0.5482, 0.8593]], "relaxed_in": "r²SCAN+rVV10", "starting_structure": "a calculated one from the Alexandria database"}, "ground_state": {"method": "r²SCAN+rVV10", "program": "our DFT code", "energy_above_hull_meV_per_atom": 0, "magnetic_order": "ferromagnetic", "kind_of_order_is_decided_in_this_method": false}, "notes_on_the_results": {"notes": ["Part of Nb 4d lies far down, among the s bands, which pull its lower mark down to −9.3 eV, and can pull its centre too, which comes out at −3.67 eV, so neither is given as a value.", "The highest energy at which Cs 5p holds most of the states is −8.66 eV, and the next band begins 3.15 eV above that.", "The remaining notes are on the crystal's structure and ground state.", "The crystal's relaxation began in space group Fddd with 16 atoms in the primitive cell, and didn't keep that symmetry.", "The magnetic order is undecided, since the lowest states are too close to rank with confidence."]}, "run_times": {"this_property": ["Our DFT code, r²SCAN+rVV10 single point with density of states (32 atoms, 36 k-points, 240-point k-mesh for the density of states, spin-polarised): 16 min on 16 vCPUs (Intel Xeon)."]}}